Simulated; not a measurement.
{"formula": "Bi2ZnB2O7", "space_group": "Pba2", "property": "relaxed structure and ground state", "method": {"name": "r²SCAN", "program": "dft", "spin_orbit_shift_from": {"band gap": "r²SCAN+SOC", "formation energy": "r²SCAN+SOC"}, "in_general": "The crystal is relaxed with density functional theory in a plane-wave PAW code, using r²SCAN, a meta-GGA functional, with spin. DFT starts from a learned potential's guess (PET-MAD or PET-OMat) where that lies near the starting structure, and from the starting structure too where the guess goes far. A few collinear magnetic orders are tried wherever a moment survives, and the relaxation keeps the starting symmetry unless such an order lowers it. All this is at 0 K, for perfectly ordered crystals, without zero-point energy, spin–orbit coupling, a Hubbard U or long-range dispersion forces.", "caveats": ["The edges weren't searched for, so the gap with spin–orbit coupling may be narrower."]}, "structure": {"cell": {"a": 10.831, "b": 11.009, "c": 4.903}, "sites": [["Bi", "4c", 0.0155, 0.1873, 0.0023], ["Bi", "4c", 0.1801, 0.5326, 0], ["Zn", "4c", 0.2411, 0.2597, 0.5111], ["B", "4c", 0.015, 0.6271, 0.4575], ["B", "4c", 0.1159, 0.9802, 0.4974], ["O", "2a", 0, 0, 0.622], ["O", "2b", 0, 0.5, 0.3675], ["O", "4c", 0.0212, 0.6411, 0.7533], ["O", "4c", 0.0861, 0.2981, 0.3336], ["O", "4c", 0.1306, 0.672, 0.3158], ["O", "4c", 0.1346, 0.0234, 0.2424], ["O", "4c", 0.198, 0.9158, 0.6453], ["O", "4c", 0.2, 0.175, 0.8443]], "relaxed_in": "r²SCAN", "starting_structure": "a measured one from the Crystallography Open Database", "before_relaxation": {"space_group": "Pba2", "cell": {"a": 10.823, "b": 11.016, "c": 4.884}, "sites": [["Bi", "4c", 0.0155, 0.1881, 0], ["Bi", "4c", 0.1813, 0.5331, 0.002], ["Zn", "4c", 0.2403, 0.2593, 0.5101], ["B", "4c", 0.0143, 0.626, 0.4534], ["B", "4c", 0.1162, 0.9792, 0.4934], ["O", "2a", 0, 0, 0.6204], ["O", "2b", 0, 0.5, 0.3654], ["O", "4c", 0.0214, 0.6423, 0.7556], ["O", "4c", 0.0863, 0.3003, 0.3263], ["O", "4c", 0.1303, 0.672, 0.3135], ["O", "4c", 0.1362, 0.0229, 0.2442], ["O", "4c", 0.1957, 0.912, 0.6478], ["O", "4c", 0.1997, 0.1749, 0.8457]]}}, "values": {"volume_Å3_per_atom": 12.18, "density_g_per_cm3": 7.01, "formation_energy_eV_per_atom": -1.937, "cohesive_energy_eV_per_atom": 5.13, "band_gap_eV": 2.96, "least_direct_gap_eV": 3.15, "formation_energy_with_spin_orbit_eV_per_atom": -1.858, "band_gap_with_spin_orbit_eV": 2.68, "magnetic_order": "none"}, "measured": ["Measured at an unlisted temperature: a = 10.823 Å, b = 11.016 Å and c = 4.884 Å (Li et al., Crystal Growth & Design, 2009; COD 4509555). The relaxed volume is 0.4% larger. In the measured cell, the relaxed fractional coordinates put every atom within 0.06 Å of its measured place."], "notes_on_the_results": {"notes": ["Relaxed Bi₂ZnB₂O₇: space group Pba2, 48 atoms in the primitive cell, 12.18 Å³ per atom, 7.01 g/cm³", "Neighbours: Bi1 has 6 O at 2.15 to 2.79 Å [2 more O at 3.07 to 3.11 Å]. Bi2 has 6 O at 2.17 to 2.68 Å [2 more O at 3.14 to 3.22 Å]. Zn has 4 O (1 at 1.93, 2 at 1.94 and 1 at 1.95 Å) [ZnO₄ tetrahedron, angles 103 to 120°]. B1 has 4 O at 1.46 to 1.51 Å. B2 has 3 O (2 at 1.35 and 1 at 1.41 Å). O1 and O2 have 2 B at 1.41 to 1.48 Å (129 to 145° apart) and 2 Bi at 2.68 to 2.79 Å. O3 and O6 have 1 B at 1.35 to 1.46 Å and 2 Bi at 2.28 to 2.51 Å. O4 has 1 B at 1.50 Å, 1 Zn at 1.94 Å and 1 Bi at 2.17 Å. O5 has 1 B at 1.51 Å, 1 Zn at 1.94 Å (B–O–Zn 122°) and 2 Bi at 2.24 and 2.70 Å. O7 has 1 B at 1.35 Å, 1 Zn at 1.95 Å (B–O–Zn 120°) and 1 Bi at 2.53 Å. O8 has 1 Zn at 1.93 Å and 2 Bi at 2.15 and 2.17 Å. The shortest Bi–B distance is 3.04 Å, Bi–Zn 3.52 Å and Bi–Bi 3.71 Å.", "Formation energy: −1.937 eV per atom, from rhombohedral Bi (space group R-3m), hcp Zn (space group P6_3/mmc), α-rhombohedral B (space group R-3m) and O₂ molecules.", "Magnetism: no moments survive from a start with parallel spins.", "Band gap (r²SCAN): 2.96 eV, indirect, from Γ to the zone-boundary point k = (0, 0, 0.5). The least direct gap is 3.15 eV, at the zone-boundary point k = (0, 0, 0.5). Here k is in the reciprocal axes of the conventional cell.", "Band gap in r²SCAN, with spin–orbit coupling: 2.68 eV, against 2.96 eV without it. The edges weren't searched for, so the gap with it may be narrower. With it the least direct gap is 2.88 eV.", "In r²SCAN the coupling raises the formation energy by 0.079 eV per atom, to −1.858."]}, "run_times": {"this_calculation": ["The learned potential PET-MAD, first guess at the structure, which DFT may not use (48 atoms): 22 s on 4 vCPUs (AMD EPYC).", "r²SCAN single point, 2 runs (48 atoms): 20 s (72 k-points) and 67 s (16 k-points, spin-polarised) on 16 vCPUs (AMD EPYC).", "r²SCAN single point (48 atoms, 12 k-points): 32 s on 4 vCPUs (AMD EPYC).", "r²SCAN relaxation (48 atoms, 16 k-points, 9 steps): 2.9 min on 16 vCPUs (AMD EPYC).", "r²SCAN single point with band energies, 2 runs (48 atoms, 16 k-points): 44 s (bands at 16 k-points) and 69 s (bands at 54 k-points) on 16 vCPUs (AMD EPYC).", "r²SCAN+SOC single point with band energies (48 atoms, 12 k-points, bands at 13 k-points): 4.5 min on 16 vCPUs (AMD EPYC).", "Together these used 2.9 vCPU-hours."]}}